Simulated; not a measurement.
{"formula": "CsGeB3O7", "space_group": "Pna2_1", "property": "an insulator's quasiparticle gap, as photoemission measures it", "method": {"name": "G₀W₀, starting from the crystal as relaxed in r²SCAN", "program": "dft", "settings": {"start": "r²SCAN"}, "as_run": ["G₀W₀ from r²SCAN, by the DFT code, on the structure that r²SCAN relaxed in the DFT code, with the screening's full dependence on frequency and without spin–orbit coupling or phonons."], "by_quantity": ["band gap, least direct gap: G₀W₀ from r²SCAN"], "in_general": "One step of many-body perturbation theory corrects a starting functional's band edges for screened exchange and correlation. Excitons, phonons and spin–orbit coupling, which usually lower absorption edges, are left out. Started from r²SCAN it averaged 0.1 eV above 24 simple solids' measured gaps, and started from HSE06 0.3, scattering by 0.2. From r²SCAN, shallow filled d levels left gaps too narrow, by 1.4 eV in CuCl and 0.5 in ZnO, probably partly because our basis is incomplete. The DFT code calculates the quasiparticle levels. Our own scripts extrapolate them in plane waves and k-points, interpolate the corrections onto the crystal's denser bands, and for heavy atoms may estimate spin–orbit coupling from its effect in r²SCAN.", "caveats": ["Leaving out phonons usually makes such a gap too wide, but G₀W₀ itself can fall short here, and the two errors then partly cancel: against measured gaps with the phonons' narrowing removed, G₀W₀ from r²SCAN was 0.3 eV too narrow in MgO and 0.9 in LiF."]}, "notes": ["G₀W₀ from r²SCAN, by the DFT code, on the structure that r²SCAN relaxed in the DFT code, with the screening's full dependence on frequency and without spin–orbit coupling or phonons."], "structure": {"cell": {"a": 9.58, "b": 9.855, "c": 7.018}, "sites": [["Cs", "4a", 0.0035, 0.1723, 0], ["Ge", "4a", 0.2275, 0.3891, 0.4876], ["B", "4a", 0.0411, 0.718, 0.9531], ["B", "4a", 0.1517, 0.5644, 0.1919], ["B", "4a", 0.1733, 0.509, 0.8612], ["O", "4a", 0.0744, 0.6741, 0.1477], ["O", "4a", 0.0932, 0.6159, 0.8129], ["O", "4a", 0.1043, 0.8507, 0.9147], ["O", "4a", 0.1095, 0.2625, 0.4307], ["O", "4a", 0.1856, 0.5459, 0.3802], ["O", "4a", 0.1997, 0.4767, 0.0523], ["O", "4a", 0.2356, 0.4222, 0.7346]], "relaxed_in": "r²SCAN", "starting_structure": "a measured one from the Crystallography Open Database"}, "values": {"band_gap_by_G₀W₀_from_r²SCAN_in_eV": 8.32, "least_direct_gap_by_G₀W₀_from_r²SCAN_in_eV": 8.32, "excess_of_the_least_direct_gap_over_the_band_gap_by_G₀W₀_from_r²SCAN_in_eV": 0}, "notes_on_the_results": {"notes": ["Band gap by G₀W₀: 8.32 eV, direct, at Γ. Other k-points, in another valley or along a flat band, lie so near an edge in energy that whether the gap is direct is too close to tell. Taken at face value, the valence band is 0.04 eV lower at a point near k = (0, 0, 0.33) than at Γ. Here k is in the reciprocal axes of the conventional cell.", "In r²SCAN, G₀W₀'s two edge states lie 5.52 eV apart. With bare exact exchange in place of r²SCAN's exchange and correlation they would lie 15.5 eV apart, so screening takes back 7.2 eV. The quasiparticles' weights Z are 0.80 at the top and 0.87 at the bottom.", "Convergence: 12 k-points, with the screening and the empty bands cut off at 100 eV, give an unconverged 7.85 eV. Extrapolating the mesh, from 4 and 12 points, changes that by −0.01 eV. Extrapolating the basis, by runs with harder PAW files and cutoffs of up to 260 eV on a coarser mesh, and by a remainder that is fitted to higher cutoffs in small cells, changes it by +0.48 eV. The numerical error is about ±0.09 eV, mostly from the basis.", "Leaving out phonons usually makes such a gap too wide, but G₀W₀ itself can fall short here, and the two errors then partly cancel: against measured gaps with the phonons' narrowing removed, G₀W₀ from r²SCAN was 0.3 eV too narrow in MgO and 0.9 in LiF. Spin–orbit coupling changes r²SCAN's gap by under 0.02 eV."], "on_the_method": {"caveats": ["The numerical error is about ±0.09 eV, mostly from the basis."], "uncertainty_of_the_calculation": {"band gap": "0.09 eV"}}}, "run_times": {"this_calculation": ["G₀W₀@r²SCAN quasiparticle energies with their ground state, 2 runs (48 atoms): 92 s (2 k-points, 1,767 bands, 105 eV screening cutoff) and 1.8 min (4 k-points, 1,653 bands, 100 eV screening cutoff) on 16 vCPUs.", "G₀W₀@r²SCAN quasiparticle energies with their ground state, 3 runs (48 atoms): from 2.1 min (2 k-points, 3,337 bands, 165 eV screening cutoff) to 5.8 min (2 k-points, 6,456 bands, 260 eV screening cutoff) on 60 vCPUs (AMD EPYC), summing to 11 min.", "G₀W₀@r²SCAN quasiparticle energies with their ground state (48 atoms, 2 k-points, 1,653 bands, 100 eV screening cutoff): 3.5 min on 4 vCPUs (Intel Xeon).", "r²SCAN single point with band energies (48 atoms, 16 k-points, bands at 4 k-points): 15 s on 16 vCPUs (AMD EPYC).", "r²SCAN+SOC single point with band energies (48 atoms, 16 k-points, with a search for the band edges over many further k-points): 1.9 min on 16 vCPUs (Intel Xeon).", "Together these used 13 vCPU-hours."]}}